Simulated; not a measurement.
{"formula": "AuOF", "space_group": "R-3", "property": "point defect", "of": {"defect": "C on O's site"}, "method": {"name": "r²SCAN supercell at one k-point, searched from several starting structures in PBEsol, corrected for its size, and set against HSE06's band edges", "program": "VASP 6.6.1, with our DFT code for the band edges and the permittivity, and pydefect 0.10.1 for the correction", "known_error": "Twenty-four acceptors' levels were 0.26 eV from measured ones on average, and mostly too deep; formation energies were 0.5 eV off for Schottky and Frenkel pairs, nearly all in halides, and a like calculation of neutral oxygen vacancies was 0.8 eV off."}, "notes": ["Charges from 0 to −2 were calculated, in a supercell of 72 atoms whose images lie 11.3 Å apart. There, at one mean-value k-point, away from Γ, VASP relaxed seven defect structures with PBEsol, and then, with r²SCAN, the best at each charge that the defect held. A relaxation stops, often at its first step in the second functional, once it is predicted to gain under 4 meV more in the first or 8 meV in the second, and that gain is counted. One that runs out of steps may have up to 50 meV left. The size correction (after Kumagai and Oba) uses a static permittivity of 4.9 to 5.1 by axis.", "The remaining notes are on the crystal's structure and ground state.", "In our tests on compounds of Rh, Ir, Pd, Pt or Au with oxygen or a halogen, the gap in r²SCAN was typically 30 to 50% narrower than HSE06's, which may itself be too wide."], "caution": "Some of these results are doubtful; see the notes after them.", "structure": {"cell": {"a": 13.35, "c": 6.239}, "sites": [["Au", "18f", 0.0537, 0.4658, 0.1795], ["O", "18f", 0.0054, 0.5837, 0.1201], ["F", "18f", 0.0725, 0.2136, 0.7899]], "relaxed_in": "r²SCAN", "starting_structure": "a guess, made by putting other elements into another crystal's structure, and relaxing or resizing it with learned potentials"}, "values": {"host_band_gap_eV": 3.23, "stable_charges": [0], "further_charges_may_be_stable": true, "transition_levels": [], "formation_energy_with_fermi_level_at_valence_band_top_eV": {"0": 6.62}, "formation_energy_with_fermi_level_in_mid_gap_eV": 6.62, "growth_for_these_energies": {"chemical_potentials_from_elements_at_0_K_eV": {"C": -3.81, "O": -0.38}, "in_equilibrium_with": ["elemental Au", "solid Au₃F₈ from the Materials Project", "solid CF₄ from the Materials Project"]}}, "ground_state": {"method": "r²SCAN", "program": "our DFT code", "energy_above_hull_meV_per_atom": 0, "magnetic_order": "none"}, "notes_on_the_results": {"notes": ["Aligned by the mean electrostatic potential, HSE06's valence-band top lies 0.87 eV below r²SCAN's, and its conduction-band bottom 0.53 eV above r²SCAN's, whose gap is 1.83 eV with the supercell's settings. These values leave out spin–orbit coupling, which narrows the ground state's gap by 0.03 eV. Unless it is said below, a deep level stays put while those edges move, so its depth changes by that edge's shift.", "The defect is neutral at every Fermi level, with no level in the gap.", "At a charge of 0, it has 3 Au at 1.92 Å, where O had 3 Au at 1.98 to 2.01 Å, and lies 0.4 Å off the site.", "By these energies the crystal can't form from F₂ and O₂ at 1000 K and 1 bar (−1.09 eV for F and −1.10 eV for O), so the growth that needs the least of those gases is taken, whether or not it is the best.", "No run was made at a positive charge, since the search stops where PBEsol shows no level of the defect's own for more holes, so such a state isn't ruled out.", "Only the nearest neighbours are listed, so longer bonds may be left out. HSE06 often makes so wide a gap too narrow, by a few tenths of an eV or, in the widest, by over 2 eV, so levels may lie further from one edge or both than is given, and one just inside the true gap may be missed. The edges' error also passes into the formation energies of charged states, and of those with a shallow or localised carrier."]}, "run_times": {"this_property": ["Our DFT code, r²SCAN single point (18 atoms, 32 k-points): 9 s on 4 vCPUs (AMD EPYC).", "Our DFT code, HSE06 single point with band energies (18 atoms, 32 k-points, bands at 2 k-points): 71 s on 16 vCPUs (AMD EPYC).", "Our DFT code, r²SCAN single point with band energies (18 atoms, 80 k-points, bands at 4 k-points): 12 s on 4 vCPUs (AMD EPYC).", "Our DFT code, r²SCAN DFPT Γ-point phonons, permittivity and Born charges with their ground state (18 atoms, 54 k-points, further k-points of its own for the field's response): 44 s on 16 vCPUs (AMD EPYC).", "pydefect, finite-size charge corrections, 4 runs: 2 to 4 s each on 4 vCPUs (AMD EPYC), summing to 12 s.", "Its runs, timed or not, include those on the perfect crystal, and any on an element, but not those behind its hull of competing phases."]}}